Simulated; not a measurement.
{"formula": "ScMg14Zn", "space_group": "P4/mmm", "property": "optical response and colour of a metal", "method": {"name": "r²SCAN", "program": "dft", "known_error": "In our tests on 21 metals, its reflectance near 633 nm missed the measured one by 4 percentage points in the median, but by 19 to 28 in copper, TiN and AuAl₂, and in an earlier test by 38 in VN."}, "notes": ["The spectrum is that of independent particles, without local fields or spin–orbit coupling. The free electrons' damping isn't calculated, but taken as 0.1 eV. The transitions between bands are smeared by 0.1 eV, and their lifetimes, which would smooth peaks and dips, are left out.", "A reflectance is a flat surface's at normal incidence, and the colour is that of its mirror reflection in daylight. They and ε are means over polarisations. The film is free-standing and has that mean ε, and the sunlight is AM1.5G. The sphere is far smaller than the wavelength, and a value for a range is a mean over photon energy.", "The lowest plasmon is taken as the first energy at which ε₁ rises through zero with an ε₂ under 2, or under 5 if that zero is sharp. The strongest peak of energy loss can lie far higher. Over 8 eV ε₁ often grazes zero, so the plasmon can be many eV wide, and another zero could have counted. Its energy hasn't been tested against measurement."], "caution": "The crystal's structure or ground state is in some doubt; see the notes after the results.", "values": {"unscreened_plasma_energy_of_free_electrons_eV": 4.17, "least_unscreened_plasma_energy_over_polarisations_eV": 3.93, "polarisation_of_plasmon_and_onset": "along c", "lowest_plasmon_eV": 11.15, "interband_onset_eV": null, "reflectance_percent": {"450 nm": 83, "550 nm": 85, "633 nm": 85, "650 nm": 85}, "permittivity_at_633_nm": {"ε1": -28, "ε2": 15}, "interband_ε2": {"0.5 eV": 209, "0.75 eV": 116, "1 eV": 71, "1.25 eV": 48, "1.5 eV": 31, "2 eV": 14, "3 eV": 5.1, "5 eV": 0.96}, "plasmonic_quality_−ε1/ε2_at_633_nm": 1.9, "colour_CIELAB": {"L*": 94, "a*": -1, "b*": 1, "C*": 1}, "sunlight_absorbed_by_an_opaque_piece_percent": 16, "daylight_through_a_10_nm_film_percent": 22, "width_of_hyperbolic_range_eV": 0.0, "absorption_of_a_small_sphere_in_water_um2_per_um3": {"400 to 700 nm": 8.2, "700 to 1350 nm": 1.7}, "mean_interband_ε2_from_800_to_2500_nm": 85}, "structure": {"cell": {"a": 7.136, "c": 6.898}, "sites": [["Sc", "1a", 0, 0, 0], ["Mg", "1b", 0, 0, 0.5], ["Mg", "1d", 0.5, 0.5, 0.5], ["Mg", "2e", 0, 0.5, 0.5], ["Mg", "2f", 0, 0.5, 0], ["Mg", "8r", 0.2592, 0.2592, 0.2409], ["Zn", "1c", 0.5, 0.5, 0]], "relaxed_in": "r²SCAN", "starting_structure": "a calculated one from the Alexandria database"}, "ground_state": {"method": "r²SCAN", "program": "dft", "energy_above_hull_meV_per_atom": 62, "magnetic_order": "none"}, "notes_on_the_results": {"notes": ["The free electrons' plasma energy is 4.17 eV (3.9 across c and 4.6 along c). The plasmon is given for light polarised along c, where the crystal conducts best. With the transitions between bands, the lowest plasmon lies at 11.15 eV, where that polarisation's ε₁ rises through zero and ε₂, with the free electrons' part, is 0.11.", "For light polarised along c, the ε₂ of the transitions between bands is already over 1 at 0.3 eV, the lowest energy that is looked at, so no onset is given. A clear window, in which it stays under 1 just above the plasmon, is looked for only where the plasmon lies under 5 eV.", "At 633 nm, depending on the polarisation, it reflects 85% across c and 83% along c, a contrast of 2 points.", "The absorption of a small sphere of it in water has no strong, clear peak between 0.5 and 5 eV, but rises to 296 μm² per μm³ by 5 eV. The sphere's plasmon needs ε₁ near −3.5 and a small ε₂.", "The remaining notes are on the crystal's structure and ground state.", "The crystal's relaxation moved far from the starting structure."]}, "run_times": {"this_property": ["r²SCAN single point with independent-particle optics (16 atoms, 180 k-points, 45-point k-mesh for the optics, 188 bands, k·p interpolation between the k-points): 1.8 min on 4 vCPUs (AMD EPYC)."]}}